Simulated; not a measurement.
{"material": "Ru on 6H-SiC(0001)", "family": "contacts to silicon carbide", "design": {"semiconductor": "6H-SiC", "face": "(0001)", "contact": "Ru"}, "name": "Ru on 6H-SiC(0001)", "semiconductor": "6H-SiC", "semiconductor_face": "(0001)", "contact": "Ru", "contact_structure": "hcp", "contact_space_group": "P6_3/mmc", "spin": "none, so any magnetic order is left out", "terminating_element": null, "segregated_element": null, "method": "Periodic cells of alternating semiconductor and contact, each with two interfaces and its own orientation of the contact, which takes the strain. The learned potential PET-MAD chose each cell's endings and arrangement. Our DFT code then relaxed all but the semiconductor's middle in r²SCAN (PAW, 480 eV). A barrier joins r²SCAN's Fermi level to the bulk's HSE06 band edges through the electrostatic potential in that middle, with spin–orbit coupling in the valence edge. It is the named face's, and the interface energy is the mean of that face's and the opposite one's. The interface energy is against the bulk semiconductor and the strained contact, whose strain energy is the learned potential's, at the chemical potentials given, which are in the middle of any range that is left free, and against the pure element for any added atoms. That with no reservoir has each cell at the potentials that favour it least, of those that the two crystals allow. A relaxation has settled once its forces are under 0.12 eV/Å and the next step promises under 0.03 eV, or once they are under 0.35 eV/Å and two steps have gained under 0.03 eV.", "check_against_measurements": {"summary": "This method failed its comparison with measurements on such contacts. Against 8 published barriers of cleanly laid or reacted contacts on bare 6H-SiC, it was 0.39 eV off (root mean square), and 0.18 eV too high on average. Seven more, on oxygen-covered 3C-SiC, were 0.71 eV too low. Over all 15, the difference between two contacts was 0.51 eV off, which is worse than the 0.41 eV of predicting none, and had the right sign in only 12 of 23 pairs that differ by 0.2 eV or more. Most compounds, and interface energies, are unchecked. The calculated gaps are 0.11 to 0.14 eV under the measured ones in Hara's thesis (Kyoto University). So these values are this method's, and aren't known to be a real contact's.", "properties": {}}, "notes": ["on this polar face the barrier is rough, as the potential's slope in the semiconductor's middle is followed in a straight line to the face", "every interface is clean and at 0 K; the search lets the outer 3 to 4 Å of each crystal mix, which for a reactive metal can take up most or all of the contact, as that may be only 11 Å thick", "the search is short and can miss the lowest arrangement, and the barriers have no image lowering or band bending", "the k-mesh is shifted to leave out the zone's centre, so states at a band's very edge aren't sampled; a negative barrier means that the Fermi level lies in the band, and its size is rough", "VASP supplied the band edges' small steps from the k-mesh to the true extrema, and the spin–orbit shift", "the search could add or remove outer atoms, so the element that meets the contact needn't be the one that usually ends this face"], "electron_barrier_eV": 1.68, "hole_barrier_eV": 1.23, "hse06_band_gap_eV": 2.91, "interface_energy_J_per_m2": 1.45, "interface_energy_with_no_reservoir_J_per_m2": 1.88, "values_are": "means over the cells", "cells_without_a_result": 0, "barrier_standard_error_eV": 0.19, "barrier_standard_error_is": "from the 0.27 eV by which such a contact's cells usually scatter", "chemical_potentials_against_the_elements_eV": {"Si": -0.36, "C": -0.36, "Ru": 0.0}, "cells": [{"contact_face": "(0001)", "contact_strains_percent": [-1.5, -1.5], "area_angstrom2": 24.6, "formula": "C24Ru31Si28", "electron_barrier_eV": 1.56, "hole_barrier_eV": 1.35, "interface_energy_J_per_m2": 1.35, "rough_electron_barrier_at_the_opposite_face_eV": 1.05, "k_mesh": [6, 6, 1], "largest_force_eV_per_angstrom": 0.193, "relaxation_settled": true, "thickest_mixed_layer_angstrom": 0.6, "contact_atoms": 31, "contact_atoms_over_3.6_angstrom_from_the_semiconductors": 20, "structure_from_the_learned_potential": {"lattice_angstrom": [[0.0, 5.329, 0.0], [-4.615, -2.664, 0.0], [-2.305, -1.333, 39.269]], "species": ["Ru", "Ru", "Ru", "Ru", "Si", "Ru", "Ru", "Ru", "Si", "Si", "Si", "C", "C", "C", "Si", "Si", "Si", "C", "C", "C", "Si", "Si", "Si", "C", "C", "C", "Si", "Si", "Si", "C", "C", "C", "Si", "Si", "Si", "C", "C", "C", "Si", "Si", "Si", "C", "C", "C", "Si", "Si", "Si", "C", "C", "C", "Si", "Si", "Si", "C", "C", "C", "Si", "Si", "Si", "Ru", "Ru", "Ru", "Ru", "Ru", "Ru", "Ru", "Ru", "Ru", "Ru", "Ru", "Ru", "Ru", "Ru", "Ru", "Ru", "Ru", "Ru", "Ru", "Ru", "Ru", "Ru", "Ru", "Ru"], "cartesian_positions_angstrom": [[-3.924, -1.351, -13.775], [-1.482, -0.056, -13.773], [-3.828, 1.412, -13.773], [-1.538, 2.666, -13.596], [-3.076, -0.0, -11.995], [-0.429, 3.769, -11.355], [-3.05, 3.071, -11.356], [-1.135, 1.15, -11.351], [-3.085, 1.455, -9.736], [-1.813, -0.724, -9.735], [-4.335, -0.737, -9.733], [-3.077, 1.755, -7.866], [-4.598, -0.879, -7.864], [-1.557, -0.878, -7.865], [-1.539, 2.664, -7.266], [-4.615, -2.666, -7.264], [-3.078, -0.0, -7.184], [-3.078, -0.001, -5.317], [-0.001, -0.0, -5.361], [-1.54, 2.664, -5.361], [-0.006, 1.774, -4.716], [-1.534, 4.438, -4.716], [-3.077, 1.781, -4.716], [0.0, 1.776, -2.831], [-1.538, 4.441, -2.831], [-3.077, 1.776, -2.831], [-1.538, 0.888, -2.204], [-3.077, -1.776, -2.204], [0.0, 3.553, -2.204], [-1.538, 0.888, -0.317], [-3.077, -1.776, -0.317], [0.0, 3.553, -0.317], [-3.077, 0.0, 0.314], [0.0, 0.0, 0.314], [-1.538, 2.664, 0.314], [-3.077, 0.0, 2.206], [0.0, 0.0, 2.206], [-1.538, 2.664, 2.206], [-1.538, 0.888, 2.831], [-3.077, -1.776, 2.831], [0.0, 3.553, 2.831], [-1.54, 0.886, 4.719], [-3.078, -1.773, 4.719], [0.003, 3.554, 4.719], [-0.006, 1.779, 5.348], [-1.537, 4.436, 5.348], [-3.072, 1.781, 5.348], [-0.011, 1.784, 7.237], [-3.068, 1.784, 7.237], [-1.538, 4.43, 7.238], [-3.077, 0.002, 7.849], [-4.616, 2.667, 7.852], [-1.54, 2.666, 7.899], [-3.078, 0.002, 9.717], [-4.616, 2.666, 9.726], [-1.54, 2.666, 9.848], [-1.54, -0.832, 10.422], [-3.124, 1.75, 10.422], [-4.567, -0.912, 10.423], [-1.542, 2.662, 12.235], [-1.567, -0.008, 12.731], [-3.833, 1.314, 12.733], [-3.844, -1.309, 12.732], [-0.774, 1.37, 14.78], [-3.044, 2.65, 14.781], [-0.801, 3.978, 14.782], [-3.079, 0.001, 14.819], [-1.538, 2.666, 16.947], [-3.858, 1.342, 16.942], [-1.528, 0.008, 16.94], [-3.851, -1.345, 16.939], [-0.769, 1.335, 19.105], [-3.079, -0.003, 19.074], [-0.774, 4.002, 19.096], [-3.072, 2.664, 19.095], [-1.529, 2.671, 21.25], [-3.846, 1.331, 21.229], [-1.55, 0.007, 21.246], [-3.845, -1.342, 21.246], [-0.769, 1.332, 23.43], [-3.114, 0.003, 23.385], [-0.746, 4.029, 23.384], [-3.06, 2.63, 23.384]]}, "structure_relaxed_in_r2scan": {"lattice_angstrom": [[0.0, 5.329, 0.0], [-4.615, -2.664, 0.0], [-2.299, -1.338, 39.291]], "species": ["Ru", "Ru", "Ru", "Ru", "Si", "Ru", "Ru", "Ru", "Si", "Si", "Si", "C", "C", "C", "Si", "Si", "Si", "C", "C", "C", "Si", "Si", "Si", "C", "C", "C", "Si", "Si", "Si", "C", "C", "C", "Si", "Si", "Si", "C", "C", "C", "Si", "Si", "Si", "C", "C", "C", "Si", "Si", "Si", "C", "C", "C", "Si", "Si", "Si", "C", "C", "C", "Si", "Si", "Si", "Ru", "Ru", "Ru", "Ru", "Ru", "Ru", "Ru", "Ru", "Ru", "Ru", "Ru", "Ru", "Ru", "Ru", "Ru", "Ru", "Ru", "Ru", "Ru", "Ru", "Ru", "Ru", "Ru", "Ru"], "cartesian_positions_angstrom": [[-3.905, -1.37, -13.777], [-1.493, -0.014, -13.795], [-3.863, 1.386, -13.795], [-1.549, 2.668, -13.543], [-3.076, -0.001, -11.993], [-0.433, 3.784, -11.357], [-3.058, 3.057, -11.354], [-1.116, 1.15, -11.364], [-3.054, 1.432, -9.725], [-1.847, -0.737, -9.73], [-4.33, -0.697, -9.728], [-3.071, 1.753, -7.86], [-4.602, -0.876, -7.862], [-1.559, -0.878, -7.862], [-1.539, 2.666, -7.261], [-4.614, -2.666, -7.274], [-3.079, -0.002, -7.177], [-3.078, -0.004, -5.312], [0.002, 0.002, -5.367], [-1.543, 2.666, -5.358], [-0.009, 1.774, -4.716], [-1.531, 4.44, -4.716], [-3.079, 1.779, -4.716], [0.0, 1.776, -2.831], [-1.538, 4.441, -2.831], [-3.077, 1.776, -2.831], [-1.538, 0.888, -2.204], [-3.077, -1.776, -2.204], [0.0, 3.553, -2.204], [-1.538, 0.888, -0.317], [-3.077, -1.776, -0.317], [0.0, 3.553, -0.317], [-3.077, 0.0, 0.314], [0.0, 0.0, 0.314], [-1.538, 2.664, 0.314], [-3.077, 0.0, 2.206], [0.0, 0.0, 2.206], [-1.538, 2.664, 2.206], [-1.538, 0.888, 2.831], [-3.077, -1.776, 2.831], [0.0, 3.553, 2.831], [-1.542, 0.888, 4.719], [-3.075, -1.77, 4.719], [0.005, 3.55, 4.72], [-0.006, 1.776, 5.35], [-1.533, 4.437, 5.35], [-3.073, 1.784, 5.351], [-0.007, 1.786, 7.239], [-3.073, 1.784, 7.24], [-1.534, 4.433, 7.238], [-3.073, 0.002, 7.855], [-4.615, 2.67, 7.861], [-1.54, 2.666, 7.904], [-3.076, 0.005, 9.721], [-4.616, 2.667, 9.735], [-1.538, 2.666, 9.872], [-1.544, -0.837, 10.433], [-3.117, 1.751, 10.434], [-4.57, -0.905, 10.432], [-1.546, 2.662, 12.668], [-1.543, -0.044, 12.759], [-3.814, 1.345, 12.762], [-3.889, -1.313, 12.755], [-0.77, 1.329, 14.848], [-3.087, 2.651, 14.846], [-0.779, 3.993, 14.848], [-3.081, -0.01, 14.85], [-1.544, 2.66, 16.964], [-3.853, 1.328, 16.983], [-1.539, 0.005, 16.976], [-3.849, -1.337, 16.975], [-0.778, 1.321, 19.153], [-3.082, -0.013, 19.122], [-0.781, 3.978, 19.133], [-3.091, 2.647, 19.139], [-1.538, 2.665, 21.279], [-3.851, 1.328, 21.284], [-1.543, -0.002, 21.284], [-3.85, -1.333, 21.282], [-0.776, 1.319, 23.444], [-3.11, 0.01, 23.405], [-0.748, 4.004, 23.413], [-3.082, 2.619, 23.412]]}}, {"contact_face": "(0001)", "contact_strains_percent": [0.4, 0.4], "area_angstrom2": 57.4, "formula": "C63Ru71Si71", "electron_barrier_eV": 1.81, "hole_barrier_eV": 1.1, "interface_energy_J_per_m2": 1.55, "rough_electron_barrier_at_the_opposite_face_eV": 0.33, "k_mesh": [4, 4, 1], "largest_force_eV_per_angstrom": 0.05, "relaxation_settled": true, "thickest_mixed_layer_angstrom": 0.2, "contact_atoms": 71, "contact_atoms_over_3.6_angstrom_from_the_semiconductors": 51, "structure_from_the_learned_potential": {"lattice_angstrom": [[-1.538, 7.993, 0.0], [-6.153, -5.329, 0.0], [-2.342, 1.507, 41.737]], "species": ["Ru", "Ru", "Ru", "Ru", "Ru", "Ru", "Ru", "Ru", "Ru", "Ru", "Ru", "Ru", "Ru", "Ru", "Ru", "Ru", "Ru", "Ru", "Si", "Si", "Si", "Si", "Si", "Si", "Si", "C", "C", "C", "C", "C", "C", "C", "Si", "Si", "Si", "Si", "Si", "Si", "Si", "C", "C", "C", "C", "C", "C", "C", "Si", "Si", "Si", "Si", "Si", "Si", "Si", "C", "C", "C", "C", "C", "C", "C", "Si", "Si", "Si", "Si", "Si", "Si", "Si", "C", "C", "C", "C", "C", "C", "C", "Si", "Si", "Si", "Si", "Si", "Si", "Si", "C", "C", "C", "C", "C", "C", "C", "Si", "Si", "Si", "Si", "Si", "Si", "Si", "C", "C", "C", "C", "C", "C", "C", "Si", "Si", "Si", "Si", "Si", "Si", "Si", "C", "C", "C", "C", "C", "C", "C", "Si", "Si", "Si", "Si", "Si", "Si", "Si", "C", "C", "C", "C", "C", "C", "C", "Si", "Si", "Si", "Si", "Si", "Si", "Si", "C", "C", "C", "C", "C", "C", "C", "Si", "Si", "Si", "Si", "Si", "Si", "Si", "Ru", "Ru", "Ru", "Ru", "Ru", "Ru", "Ru", "Ru", "Si", "Ru", "Ru", "Ru", "Ru", "Ru", "Ru", "Ru", "Ru", "Ru", "Ru", "Ru", "Ru", "Ru", "Ru", "Ru", "Ru", "Ru", "Ru", "Ru", "Ru", "Ru", "Ru", "Ru", "Ru", "Ru", "Ru", "Ru", "Ru", "Ru", "Ru", "Ru", "Ru", "Ru", "Ru", "Ru", "Ru", "Ru", "Ru", "Ru", "Ru", "Ru", "Ru", "Ru", "Ru", "Ru"], "cartesian_positions_angstrom": [[-2.314, -0.663, -16.299], [-2.821, 2.108, -16.294], [-6.371, -4.189, -16.248], [-4.864, 0.315, -16.236], [-6.822, -1.498, -16.218], [-7.396, 1.143, -16.208], [-5.402, 2.95, -16.195], [-3.291, 4.704, -16.203], [-4.342, -2.411, -16.184], [-1.862, 0.853, -14.33], [-2.187, 3.514, -14.138], [-2.869, 6.202, -14.135], [-3.822, -0.855, -14.112], [-4.268, 1.862, -14.09], [-5.841, -2.815, -13.991], [-7.046, 2.589, -13.9], [-6.334, -0.013, -13.871], [-4.781, 4.455, -13.837], [-4.608, 0.516, -12.302], [-0.958, 1.035, -12.301], [-2.86, -1.821, -12.261], [-3.442, 3.296, -12.258], [-1.513, 6.314, -12.254], [-6.622, -1.618, -12.238], [-6.154, 3.791, -12.174], [-1.474, 0.9, -10.448], [-4.607, 0.835, -10.427], [-3.131, 3.519, -10.395], [-6.214, -1.755, -10.383], [-1.533, 6.229, -10.38], [-3.052, -1.784, -10.379], [-6.141, 3.587, -10.326], [-3.064, 1.739, -9.803], [-6.132, 1.771, -9.768], [-4.63, -0.914, -9.766], [-1.522, -0.868, -9.761], [-1.586, 4.445, -9.747], [-6.153, -3.523, -9.718], [-4.606, 4.446, -9.703], [-3.07, 1.76, -7.906], [-6.144, 1.773, -7.886], [-4.619, -0.901, -7.883], [-1.535, -0.878, -7.881], [-1.559, 4.443, -7.872], [-6.156, -3.544, -7.854], [-4.611, 4.445, -7.844], [-6.157, -0.005, -7.24], [-3.08, -0.004, -7.239], [-4.605, 2.656, -7.237], [-7.687, 2.665, -7.232], [-1.549, 2.663, -7.23], [-3.078, 5.34, -7.218], [-4.616, -2.664, -7.214], [-4.616, -2.664, -5.336], [-6.155, -0.002, -5.353], [-3.078, -0.001, -5.352], [-4.613, 2.66, -5.351], [0.002, -0.0, -5.348], [-1.545, 2.664, -5.347], [-3.077, 5.333, -5.339], [-6.156, -3.553, -4.713], [-1.539, 4.441, -4.714], [-4.616, -0.887, -4.714], [-6.153, 1.774, -4.716], [-1.539, -0.886, -4.713], [-3.078, 1.774, -4.713], [-4.615, 4.439, -4.713], [-6.153, -3.553, -2.831], [-1.538, 4.441, -2.831], [-4.615, -0.888, -2.831], [-6.153, 1.776, -2.831], [-1.538, -0.888, -2.831], [-3.077, 1.776, -2.831], [-4.615, 4.441, -2.831], [-1.538, 0.888, -2.204], [-3.077, 3.553, -2.204], [-6.153, -1.776, -2.204], [-1.538, 6.217, -2.204], [-3.077, -1.776, -2.204], [-4.615, 0.888, -2.204], [-6.153, 3.553, -2.204], [-1.538, 0.888, -0.317], [-3.077, 3.553, -0.317], [-6.153, -1.776, -0.317], [-1.538, 6.217, -0.317], [-3.077, -1.776, -0.317], [-4.615, 0.888, -0.317], [-6.153, 3.553, -0.317], [-4.615, -2.664, 0.314], [-6.153, 0.0, 0.314], [-3.077, 0.0, 0.314], [-4.615, 2.664, 0.314], [0.0, 0.0, 0.314], [-1.538, 2.664, 0.314], [-3.077, 5.329, 0.314], [-4.615, -2.664, 2.206], [-6.153, 0.0, 2.206], [-3.077, 0.0, 2.206], [-4.615, 2.664, 2.206], [0.0, 0.0, 2.206], [-1.538, 2.664, 2.206], [-3.077, 5.329, 2.206], [-1.538, 0.888, 2.831], [-3.077, 3.553, 2.831], [-6.153, -1.776, 2.831], [-1.538, 6.217, 2.831], [-3.077, -1.776, 2.831], [-4.615, 0.888, 2.831], [-6.153, 3.553, 2.831], [-1.539, 0.885, 4.718], [-3.075, 3.553, 4.718], [-6.157, -1.773, 4.718], [-1.539, 6.219, 4.718], [-3.078, -1.777, 4.718], [-4.615, 0.889, 4.714], [-6.15, 3.555, 4.718], [-6.154, -3.552, 5.341], [-1.542, 4.446, 5.354], [-4.616, -0.886, 5.346], [-6.152, 1.777, 5.346], [-1.541, -0.894, 5.355], [-3.078, 1.775, 5.346], [-4.609, 4.442, 5.354], [-6.154, -3.551, 7.218], [-3.078, 1.777, 7.229], [-6.152, 1.778, 7.229], [-4.615, -0.884, 7.229], [-4.605, 4.444, 7.248], [-1.545, 4.453, 7.248], [-1.544, -0.896, 7.248], [-1.537, 2.668, 7.853], [-4.616, -2.664, 7.854], [-1.541, 7.996, 7.854], [-4.617, 2.663, 7.87], [-6.15, 0.002, 7.87], [-3.079, 0.006, 7.872], [-3.078, 5.331, 7.915], [-1.533, 2.67, 9.727], [-4.617, -2.672, 9.729], [-0.01, 0.005, 9.73], [-6.141, -0.002, 9.764], [-4.629, 2.655, 9.764], [-3.082, 0.017, 9.767], [-3.08, 5.33, 9.874], [-6.155, -3.55, 10.405], [-4.605, -0.908, 10.408], [-6.181, 1.778, 10.411], [-3.065, 1.802, 10.411], [-1.504, 4.416, 10.458], [-4.658, 4.424, 10.46], [-1.533, -0.843, 10.461], [-3.094, 5.329, 12.622], [-7.071, 1.781, 12.703], [-4.186, -1.668, 12.705], [-2.639, 2.556, 12.709], [-1.966, -0.035, 12.746], [-5.165, 3.662, 12.749], [-6.77, -0.961, 12.752], [-6.17, -3.55, 12.802], [-4.636, 0.889, 12.9], [-2.576, 6.786, 14.803], [-4.607, 5.052, 14.803], [-2.092, 4.158, 14.806], [-6.682, 3.248, 14.866], [-1.565, 1.488, 14.867], [-3.599, -0.306, 14.858], [-5.646, -2.065, 14.868], [-6.184, 0.595, 14.859], [-4.113, 2.382, 14.86], [-6.169, -3.55, 16.983], [-2.057, -0.006, 16.979], [-7.2, 1.772, 16.981], [-4.107, -1.775, 16.981], [-3.091, 5.331, 16.979], [-6.692, -0.89, 16.98], [-5.142, 3.568, 16.981], [-2.584, 2.675, 16.981], [-4.631, 0.89, 16.953], [-6.679, 3.26, 19.109], [-2.575, 6.81, 19.111], [-6.165, 0.591, 19.11], [-4.625, 5.039, 19.112], [-2.065, 4.146, 19.111], [-5.652, -2.067, 19.107], [-4.121, 2.37, 19.11], [-1.555, 1.484, 19.108], [-3.603, -0.29, 19.11], [-6.171, -3.543, 21.242], [-2.062, 0.001, 21.236], [-7.192, 1.782, 21.239], [-4.116, -1.775, 21.244], [-3.08, 5.331, 21.24], [-6.677, -0.891, 21.247], [-5.143, 3.561, 21.244], [-2.577, 2.665, 21.242], [-4.632, 0.886, 21.245], [-6.696, 3.279, 23.371], [-2.57, 6.814, 23.375], [-6.187, 0.59, 23.372], [-4.6, 5.054, 23.363], [-2.054, 4.141, 23.381], [-5.65, -2.071, 23.405], [-4.118, 2.372, 23.356], [-1.554, 1.471, 23.381], [-3.59, -0.307, 23.366]]}, "structure_relaxed_in_r2scan": {"lattice_angstrom": [[-1.538, 7.993, 0.0], [-6.153, -5.329, 0.0], [-2.345, 1.514, 41.709]], "species": ["Ru", "Ru", "Ru", "Ru", "Ru", "Ru", "Ru", "Ru", "Ru", "Ru", "Ru", "Ru", "Ru", "Ru", "Ru", "Ru", "Ru", "Ru", "Si", "Si", "Si", "Si", "Si", "Si", "Si", "C", "C", "C", "C", "C", "C", "C", "Si", "Si", "Si", "Si", "Si", "Si", "Si", "C", "C", "C", "C", "C", "C", "C", "Si", "Si", "Si", "Si", "Si", "Si", "Si", "C", "C", "C", "C", "C", "C", "C", "Si", "Si", "Si", "Si", "Si", "Si", "Si", "C", "C", "C", "C", "C", "C", "C", "Si", "Si", "Si", "Si", "Si", "Si", "Si", "C", "C", "C", "C", "C", "C", "C", "Si", "Si", "Si", "Si", "Si", "Si", "Si", "C", "C", "C", "C", "C", "C", "C", "Si", "Si", "Si", "Si", "Si", "Si", "Si", "C", "C", "C", "C", "C", "C", "C", "Si", "Si", "Si", "Si", "Si", "Si", "Si", "C", "C", "C", "C", "C", "C", "C", "Si", "Si", "Si", "Si", "Si", "Si", "Si", "C", "C", "C", "C", "C", "C", "C", "Si", "Si", "Si", "Si", "Si", "Si", "Si", "Ru", "Ru", "Ru", "Ru", "Ru", "Ru", "Ru", "Ru", "Si", "Ru", "Ru", "Ru", "Ru", "Ru", "Ru", "Ru", "Ru", "Ru", "Ru", "Ru", "Ru", "Ru", "Ru", "Ru", "Ru", "Ru", "Ru", "Ru", "Ru", "Ru", "Ru", "Ru", "Ru", "Ru", "Ru", "Ru", "Ru", "Ru", "Ru", "Ru", "Ru", "Ru", "Ru", "Ru", "Ru", "Ru", "Ru", "Ru", "Ru", "Ru", "Ru", "Ru", "Ru", "Ru"], "cartesian_positions_angstrom": [[-2.322, -0.656, -16.269], [-2.808, 2.094, -16.259], [-6.376, -4.2, -16.235], [-4.879, 0.311, -16.214], [-6.824, -1.495, -16.204], [-7.409, 1.139, -16.194], [-5.396, 2.956, -16.184], [-3.293, 4.712, -16.204], [-4.349, -2.416, -16.177], [-1.841, 0.855, -14.313], [-2.196, 3.533, -14.152], [-2.872, 6.21, -14.095], [-3.823, -0.851, -14.108], [-4.269, 1.87, -14.092], [-5.838, -2.805, -13.986], [-7.033, 2.598, -13.909], [-6.331, -0.006, -13.829], [-4.79, 4.46, -13.83], [-4.598, 0.539, -12.291], [-0.987, 1.01, -12.281], [-2.885, -1.82, -12.252], [-3.417, 3.317, -12.264], [-1.502, 6.328, -12.24], [-6.584, -1.634, -12.225], [-6.169, 3.787, -12.181], [-1.476, 0.897, -10.424], [-4.607, 0.838, -10.414], [-3.13, 3.524, -10.395], [-6.209, -1.754, -10.369], [-1.534, 6.23, -10.372], [-3.052, -1.782, -10.375], [-6.144, 3.59, -10.332], [-3.065, 1.745, -9.801], [-6.134, 1.773, -9.77], [-4.628, -0.908, -9.763], [-1.521, -0.872, -9.756], [-1.58, 4.447, -9.748], [-6.153, -3.524, -9.716], [-4.608, 4.448, -9.714], [-3.07, 1.762, -7.9], [-6.142, 1.778, -7.883], [-4.618, -0.899, -7.877], [-1.535, -0.879, -7.873], [-1.558, 4.443, -7.869], [-6.151, -3.543, -7.85], [-4.611, 4.445, -7.846], [-6.156, -0.001, -7.242], [-3.078, -0.003, -7.238], [-4.605, 2.659, -7.238], [-7.686, 2.666, -7.233], [-1.546, 2.663, -7.232], [-3.079, 5.338, -7.22], [-4.612, -2.662, -7.216], [-4.615, -2.664, -5.336], [-6.155, -0.002, -5.351], [-3.077, -0.0, -5.349], [-4.61, 2.662, -5.348], [0.004, -0.001, -5.346], [-1.542, 2.664, -5.346], [-3.076, 5.334, -5.339], [-6.154, -3.553, -4.712], [-1.54, 4.441, -4.712], [-4.615, -0.887, -4.712], [-6.15, 1.774, -4.715], [-1.538, -0.885, -4.712], [-3.076, 1.775, -4.712], [-4.614, 4.441, -4.712], [-6.153, -3.553, -2.831], [-1.538, 4.441, -2.831], [-4.615, -0.888, -2.831], [-6.153, 1.776, -2.831], [-1.538, -0.888, -2.831], [-3.077, 1.776, -2.831], [-4.615, 4.441, -2.831], [-1.538, 0.888, -2.204], [-3.077, 3.553, -2.204], [-6.153, -1.776, -2.204], [-1.538, 6.217, -2.204], [-3.077, -1.776, -2.204], [-4.615, 0.888, -2.204], [-6.153, 3.553, -2.204], [-1.538, 0.888, -0.317], [-3.077, 3.553, -0.317], [-6.153, -1.776, -0.317], [-1.538, 6.217, -0.317], [-3.077, -1.776, -0.317], [-4.615, 0.888, -0.317], [-6.153, 3.553, -0.317], [-4.615, -2.664, 0.314], [-6.153, 0.0, 0.314], [-3.077, 0.0, 0.314], [-4.615, 2.664, 0.314], [0.0, 0.0, 0.314], [-1.538, 2.664, 0.314], [-3.077, 5.329, 0.314], [-4.615, -2.664, 2.206], [-6.153, 0.0, 2.206], [-3.077, 0.0, 2.206], [-4.615, 2.664, 2.206], [0.0, 0.0, 2.206], [-1.538, 2.664, 2.206], [-3.077, 5.329, 2.206], [-1.538, 0.888, 2.831], [-3.077, 3.553, 2.831], [-6.153, -1.776, 2.831], [-1.538, 6.217, 2.831], [-3.077, -1.776, 2.831], [-4.615, 0.888, 2.831], [-6.153, 3.553, 2.831], [-1.54, 0.883, 4.712], [-3.073, 3.551, 4.713], [-6.156, -1.774, 4.713], [-1.54, 6.219, 4.713], [-3.078, -1.781, 4.713], [-4.615, 0.887, 4.708], [-6.149, 3.552, 4.712], [-6.153, -3.554, 5.334], [-1.541, 4.446, 5.352], [-4.615, -0.887, 5.345], [-6.151, 1.774, 5.345], [-1.544, -0.895, 5.353], [-3.078, 1.774, 5.345], [-4.607, 4.438, 5.352], [-6.153, -3.555, 7.203], [-3.077, 1.775, 7.223], [-6.154, 1.773, 7.223], [-4.613, -0.89, 7.224], [-4.604, 4.436, 7.241], [-1.542, 4.448, 7.242], [-1.545, -0.898, 7.242], [-1.534, 2.663, 7.847], [-4.614, -2.671, 7.846], [-1.542, 7.992, 7.847], [-4.618, 2.656, 7.873], [-6.146, -0.004, 7.872], [-3.079, 0.004, 7.874], [-3.077, 5.326, 7.909], [-1.525, 2.668, 9.715], [-4.615, -2.681, 9.714], [-0.013, 0.004, 9.715], [-6.133, -0.005, 9.768], [-4.627, 2.645, 9.768], [-3.086, 0.018, 9.77], [-3.078, 5.328, 9.868], [-6.152, -3.557, 10.387], [-4.599, -0.929, 10.408], [-6.195, 1.777, 10.404], [-3.053, 1.811, 10.408], [-1.5, 4.408, 10.449], [-4.66, 4.418, 10.451], [-1.534, -0.841, 10.456], [-3.071, 5.324, 12.688], [-7.034, 1.776, 12.716], [-4.191, -1.629, 12.732], [-2.661, 2.555, 12.736], [-1.95, -0.038, 12.749], [-5.148, 3.71, 12.76], [-6.782, -0.973, 12.75], [-6.152, -3.543, 12.8], [-4.636, 0.91, 12.924], [-2.56, 6.829, 14.838], [-4.631, 5.071, 14.843], [-2.066, 4.161, 14.837], [-6.667, 3.256, 14.877], [-1.563, 1.504, 14.878], [-3.593, -0.283, 14.901], [-5.637, -2.033, 14.899], [-6.178, 0.612, 14.899], [-4.112, 2.408, 14.895], [-6.166, -3.543, 16.966], [-2.051, 0.018, 16.974], [-7.196, 1.777, 16.974], [-4.102, -1.764, 16.983], [-3.09, 5.342, 16.956], [-6.691, -0.888, 16.982], [-5.148, 3.576, 16.989], [-2.58, 2.686, 16.972], [-4.629, 0.9, 16.971], [-6.673, 3.288, 19.105], [-2.574, 6.842, 19.134], [-6.168, 0.628, 19.12], [-4.618, 5.063, 19.123], [-2.057, 4.179, 19.125], [-5.65, -2.038, 19.11], [-4.103, 2.398, 19.121], [-1.544, 1.51, 19.109], [-3.594, -0.264, 19.126], [-6.172, -3.538, 21.255], [-2.062, 0.007, 21.25], [-7.189, 1.784, 21.252], [-4.121, -1.77, 21.259], [-3.088, 5.333, 21.256], [-6.68, -0.882, 21.269], [-5.146, 3.564, 21.271], [-2.578, 2.669, 21.262], [-4.638, 0.889, 21.25], [-6.689, 3.295, 23.377], [-2.569, 6.837, 23.387], [-6.184, 0.616, 23.384], [-4.61, 5.068, 23.367], [-2.052, 4.161, 23.377], [-5.652, -2.046, 23.412], [-4.118, 2.386, 23.364], [-1.549, 1.493, 23.383], [-3.593, -0.282, 23.377]]}}], "notes_on_the_results": {"notes": ["the search could add or remove atoms at the chemical potentials given, as if from a reservoir, and the interface energy includes what that gained; had the two crystals been their only source, with pure elements left over, the same cells would give 1.88 J/m², or less if those elements reacted in turn"]}, "run_times": ["structure search with the learned potential PET-MAD, 2 runs (83 to 205 atoms): 470 to 1,258 s each on 16 vCPUs (AMD EPYC).", "r²SCAN relaxation in our DFT code, 2 runs (83 to 205 atoms): 226 to 652 s each on 16 vCPUs (AMD EPYC).", "r²SCAN single point in our DFT code (83 atoms): 371 s on 16 vCPUs (AMD EPYC).", "r²SCAN single point in our DFT code (205 atoms): 264 s on 16 vCPUs (AMD EPYC)."]}